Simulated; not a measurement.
{"formula": "MnO2", "space_group": "C2/m", "property": "infrared spectrum", "method": {"name": "r²SCAN+U (U = 1.7 eV on Mn), from the harmonic vibrations at Γ and the Born charges, with those charges from Berry phases, and with the electronic permittivity in HSE06", "program": "dft", "known_error": "In our tests of r²SCAN on 200 measured infrared and Raman lines of 41 crystals, half of the frequencies were within 1.6% and nine in ten within 7%, soft ones worst, but no intensity was compared with a measurement; none of those tests was on a magnet."}, "notes": ["In our tests HSE06's electronic permittivity was 5% below the measured one in MnO, and 7 to 25% below PBEsol+U's in four oxides.", "By symmetry, the optical modes are 8Ag + 4Bg, seen in Raman spectra alone; and 4Au + 8Bu, seen in infrared spectra alone.", "Only a few kinds of bond are examined in naming a mode's motion, so it may also stretch others.", "The lines are at their harmonic, transverse frequencies. Stability away from Γ wasn't calculated. Intensities are areas, averaged over directions and for a mole of the formula as it's written. A relative one has the largest as 100, and is null where symmetry forbids the line. Brackets give the direction of the field that is absorbed. Only the main shares of the kinetic energy are given.", "The remaining notes are on the crystal's structure and ground state.", "In our tests on oxides, the gap in r²SCAN with a U missed measured ones by 0.5 eV on average, and was about as often too wide as too narrow.", "r²SCAN+U can choose the wrong magnetic order, or give one to a crystal that really has none."], "caution": "Some of these results are doubtful; see the notes after them.", "values": {"infrared_active_lines": 12, "strongest_line_cm-1": 512, "its_intensity_km_per_mol": 1047, "total_intensity_km_per_mol": 3954, "highest_polar_longitudinal_frequency_cm-1": 824, "lines": [{"frequency_cm-1": 134, "symmetry": "Ag", "relative_intensity": null, "raman_active": true, "kinetic_energy": "O 82%, Mn 18%"}, {"frequency_cm-1": 211, "symmetry": "Au (∥ b)", "relative_intensity": 0, "raman_active": false, "kinetic_energy": "Mn 83%, O 17%"}, {"frequency_cm-1": 232, "symmetry": "Bg", "relative_intensity": null, "raman_active": true, "kinetic_energy": "Mn 83%, O 17%"}, {"frequency_cm-1": 272, "symmetry": "Bu (⊥ b)", "relative_intensity": 1, "raman_active": false, "kinetic_energy": "O 73%, Mn 27%"}, {"frequency_cm-1": 285, "symmetry": "Ag", "relative_intensity": null, "raman_active": true, "kinetic_energy": "Mn 65%, O 35%"}, {"frequency_cm-1": 329, "symmetry": "Bu (⊥ b)", "relative_intensity": 7, "raman_active": false, "kinetic_energy": "Mn 56%, O 44%"}, {"frequency_cm-1": 356, "symmetry": "Bu (⊥ b)", "relative_intensity": 2, "raman_active": false, "kinetic_energy": "Mn 54%, O 46%"}, {"frequency_cm-1": 360, "symmetry": "Ag", "relative_intensity": null, "raman_active": true, "kinetic_energy": "Mn 56%, O 44%"}, {"frequency_cm-1": 384, "symmetry": "Bu (⊥ b)", "relative_intensity": 40, "raman_active": false, "kinetic_energy": "O 51%, Mn 49%"}, {"frequency_cm-1": 420, "symmetry": "Ag", "relative_intensity": null, "raman_active": true, "kinetic_energy": "O 72%, Mn 28%"}, {"frequency_cm-1": 482, "symmetry": "Au (∥ b)", "relative_intensity": 40, "raman_active": false, "kinetic_energy": "O 80%, Mn 20%", "motion": "stretches Mn–O"}, {"frequency_cm-1": 512, "symmetry": "Au (∥ b)", "relative_intensity": 100, "raman_active": false, "kinetic_energy": "O 69%, Mn 31%", "motion": "stretches Mn–O"}, {"frequency_cm-1": 516, "symmetry": "Bu (⊥ b)", "relative_intensity": 84, "raman_active": false, "kinetic_energy": "O 74%, Mn 26%", "motion": "stretches Mn–O"}, {"frequency_cm-1": 518, "symmetry": "Bg", "relative_intensity": null, "raman_active": true, "kinetic_energy": "O 89%", "motion": "stretches Mn–O"}, {"frequency_cm-1": 541, "symmetry": "Bg", "relative_intensity": null, "raman_active": true, "kinetic_energy": "O 100%", "motion": "stretches Mn–O"}, {"frequency_cm-1": 545, "symmetry": "Ag", "relative_intensity": null, "raman_active": true, "kinetic_energy": "O 90%"}, {"frequency_cm-1": 551, "symmetry": "Bg", "relative_intensity": null, "raman_active": true, "kinetic_energy": "O 94%", "motion": "stretches Mn–O"}, {"frequency_cm-1": 563, "symmetry": "Au (∥ b)", "relative_intensity": 6, "raman_active": false, "kinetic_energy": "O 96%", "motion": "stretches Mn–O"}, {"frequency_cm-1": 591, "symmetry": "Bu (⊥ b)", "relative_intensity": 21, "raman_active": false, "kinetic_energy": "O 66%, Mn 34%"}, {"frequency_cm-1": 612, "symmetry": "Ag", "relative_intensity": null, "raman_active": true, "kinetic_energy": "O 89%"}, {"frequency_cm-1": 658, "symmetry": "Bu (⊥ b)", "relative_intensity": 53, "raman_active": false, "kinetic_energy": "O 82%, Mn 18%", "motion": "stretches Mn–O"}, {"frequency_cm-1": 694, "symmetry": "Ag", "relative_intensity": null, "raman_active": true, "kinetic_energy": "O 95%", "motion": "stretches Mn–O"}, {"frequency_cm-1": 722, "symmetry": "Bu (⊥ b)", "relative_intensity": 23, "raman_active": false, "kinetic_energy": "O 90%", "motion": "stretches Mn–O"}, {"frequency_cm-1": 806, "symmetry": "Ag", "relative_intensity": null, "raman_active": true, "kinetic_energy": "O 92%", "motion": "stretches Mn–O"}]}, "structure": {"cell": {"a": 13.619, "b": 2.87, "c": 4.467, "beta": 92.57}, "sites": [["Mn", "2a", 0, 0, 0], ["Mn", "4i", 0.3412, 0, 0.4788], ["O", "4i", 0.0994, 0, 0.3104], ["O", "4i", 0.2281, 0, 0.7148], ["O", "4i", 0.4378, 0, 0.1873]], "relaxed_in": "r²SCAN+U (U = 1.7 eV on Mn)", "starting_structure": "a calculated one from the Materials Project"}, "ground_state": {"method": "r²SCAN+U", "program": "dft", "energy_above_hull_meV_per_atom": 0, "magnetic_order": "ferrimagnetic"}, "notes_on_the_results": {"notes": ["The second strongest line, at 516 cm⁻¹, is 84% as strong as the strongest, so a small error could make them change places.", "The Born charges, as means over directions and each element's atoms, are 4.78 for Mn and −2.39 for O. A line's dipole needn't follow from the mean Born charges, since their principal values run from 2.62 to 6.13 for Mn and from −4.31 to −0.71 for O."]}, "run_times": {"this_property": ["r²SCAN+U finite-difference Γ-point phonons with their ground state (9 atoms, 288 k-points, spin-polarised): 4.6 min on 16 vCPUs (AMD EPYC).", "r²SCAN+U single point with Berry-phase polarisation, 19 runs (9 atoms, 1,521 k-points, spin-polarised): 78 s to 3.5 min each on 16 vCPUs (AMD EPYC), summing to 48 min.", "HSE06 single point (9 atoms, 135 k-points, spin-polarised): 25 s on 16 vCPUs (AMD EPYC).", "HSE06 DFPT permittivity and Born charges with their ground state (9 atoms, 135 k-points, spin-polarised): 11 min on 32 vCPUs (AMD EPYC).", "Together these used 20 vCPU-hours."]}}